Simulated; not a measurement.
{"formula": "ZnSiAsP", "space_group": "Cc", "property": "Seebeck coefficient against doping and temperature", "of": {"carriers": "holes"}, "method": {"name": "Boltzmann equation at a constant relaxation time, on r²SCAN's bands with spin–orbit coupling", "program": "The DFT code and BoltzTraP2 26.3.1", "known_error": "In our only tests with gaps over 1 eV in r²SCAN, on three oxides and TiCoSb, whose gaps reach 2.2 eV, it fell short of all 14 measured coefficients, typically by a third."}, "notes": ["BoltzTraP2 interpolated the bands from 611 k-points that symmetry leaves distinct, and misses further points near the edges by about 2 meV.", "Each mass is that of one parabolic band with as many holes and the same conductivity or Seebeck coefficient.", "The values without an axis are for grains of all orientations side by side. In so low a symmetry the axes are the conductivity's principal ones, which are found anew at each doping and temperature.", "While one sign of carrier conducts, the coefficient depends on how the relaxation time changes with energy, and not on its length. The second set of values has scattering in proportion to the density of states, which in doped crystals missed measurements by more, nearly always falling short, and sometimes had the wrong sign.", "Doping only moves the Fermi level in the static crystal's bands, which is crude at 10²¹ per cm³. Phonon drag and polarons are left out, and whether the crystal can be so doped or so heated isn't calculated.", "The remaining notes are on the crystal's structure and ground state.", "The gap in r²SCAN is typically 20 to 30% too narrow, by our tests."], "structure": {"cell": {"a": 7.771, "b": 7.766, "c": 6.576, "beta": 125.75}, "sites": [["Zn", "4a", 0, 0.1338, 0], ["Si", "4a", 0.0137, 0.3803, 0.4998], ["As", "4a", 0.1403, 0.1307, 0.7499], ["P", "4a", 0.1256, 0.3842, 0.2502]], "relaxed_in": "r²SCAN", "starting_structure": "a calculated one from the Open Quantum Materials Database"}, "values": {"net_doping_per_cm3": [1e+18, 1e+19, 1e+20, 1e+21], "seebeck_coefficient_microvolt_per_K": {"300 K": [398, 222, 115, 50], "600 K": [564, 372, 209, 94], "900 K": [658, 462, 278, 131]}, "seebeck_coefficient_with_scattering_by_density_of_states_microvolt_per_K": {"300 K": [292, 118, 33, 18], "600 K": [424, 234, 89, 32], "900 K": [514, 319, 147, 49]}, "seebeck_coefficient_by_axis_microvolt_per_K": {"best conducting": {"300 K": [386, 209, 97, 48], "600 K": [537, 345, 185, 91], "900 K": [632, 436, 256, 128]}, "second": {"300 K": [414, 238, 122, 50], "600 K": [577, 383, 214, 94], "900 K": [664, 468, 281, 135]}, "third": {"300 K": [410, 241, 147, 53], "600 K": [607, 414, 244, 98], "900 K": [694, 497, 306, 130]}}, "conductivity_over_relaxation_time_1e18_per_ohm_m_s": {"300 K": [0.076, 0.71, 6.0, 49], "600 K": [0.061, 0.6, 5.6, 47], "900 K": [0.054, 0.53, 5.1, 44]}, "conductivity_over_relaxation_time_by_axis_1e18_per_ohm_m_s": {"best conducting": {"300 K": [0.13, 1.2, 8.5, 54], "600 K": [0.089, 0.86, 7.3, 51], "900 K": [0.068, 0.68, 6.2, 48]}, "second": {"300 K": [0.059, 0.58, 5.5, 46], "600 K": [0.054, 0.54, 5.2, 45], "900 K": [0.05, 0.5, 4.8, 42]}, "third": {"300 K": [0.039, 0.37, 3.9, 46], "600 K": [0.041, 0.41, 4.3, 45], "900 K": [0.043, 0.43, 4.4, 42]}}, "undoped_seebeck_coefficient_microvolt_per_K": {"900 K": -98}, "undoped_seebeck_coefficient_with_scattering_by_density_of_states_microvolt_per_K": {"900 K": -57}, "undoped_seebeck_coefficient_by_axis_microvolt_per_K": {"best conducting": {"900 K": -18}, "second": {"900 K": -160}, "third": {"900 K": -126}}, "undoped_conductivity_over_relaxation_time_1e18_per_ohm_m_s": {"900 K": 0.0013}, "undoped_conductivity_over_relaxation_time_by_axis_1e18_per_ohm_m_s": {"best conducting": {"900 K": 0.0014}, "second": {"900 K": 0.0013}, "third": {"900 K": 0.0011}}, "undoped_carriers_of_each_sign_per_cm3": {"900 K": 1.1e+16}, "fermi_level_below_the_valence_band_top_eV": {"300 K": [-0.05, 0.02, 0.13, 0.33], "600 K": [-0.18, -0.05, 0.09, 0.31], "900 K": [-0.34, -0.16, 0.03, 0.29]}, "conductivity_mass_in_electron_masses": {"300 K": [0.37, 0.4, 0.47, 0.58], "600 K": [0.46, 0.47, 0.5, 0.6], "900 K": [0.53, 0.53, 0.55, 0.64]}, "seebeck_mass_in_electron_masses": {"300 K": [0.47, 0.54, 0.92, 1.7], "600 K": [0.87, 0.9, 1.1, 1.7], "900 K": [1.2, 1.2, 1.3, 1.7]}, "highest_power_factor_over_relaxation_time_1e10_W_per_m_K2_s": {"300 K": 12, "600 K": 42, "900 K": 76}, "doping_at_that_power_factor_per_cm3": {"300 K": 9e+20, "600 K": 1e+21, "900 K": 1e+21}, "seebeck_coefficient_at_that_power_factor_microvolt_per_K": {"300 K": 53, "600 K": 94, "900 K": 131}, "with_a_coefficient_of_at_least_100_microvolt_per_K": {"highest_power_factor_over_relaxation_time_1e10_W_per_m_K2_s": {"300 K": 9.2, "600 K": 42}, "doping_at_that_power_factor_per_cm3": {"300 K": 2e+20, "600 K": 9e+20}, "seebeck_coefficient_at_that_power_factor_microvolt_per_K": {"300 K": 101, "600 K": 101}}, "gap_of_these_bands_eV": 1.4}, "ground_state": {"method": "r²SCAN", "program": "dft", "energy_above_hull_meV_per_atom": 4, "magnetic_order": "none"}, "notes_on_the_results": {"notes": ["The bands have a gap of 1.40 eV, against a gap of 1.42 eV without spin–orbit coupling.", "Within 0.3 eV of their top, the valence bands have maxima at Γ (one valley), at Γ (one valley, 0.14 eV lower) and at Γ (one valley, 0.28 eV lower).", "The undoped values hang on the gap, and the coefficient above all on the assumption that electrons and holes have the same relaxation time. At 900 K they hold only for a perfect crystal, since a real one's defects can outnumber so few carriers. At 300 and 600 K the gap is too wide for the sums to give them.", "The highest power factor is sought among the dopings of 10¹⁷ to 10²¹ per cm³ that give the coefficient the carriers' own sign, and leave the Fermi level within 0.5 eV of the gap. At 600 and 900 K it is still rising at one of those limits. At 300 and 600 K its coefficient is under 100 μV/K in size, so the carriers' own conduction of heat would leave a poor thermoelectric."]}, "run_times": {"this_property": ["r²SCAN+SOC single point with band energies, 4 runs (8 atoms, 60 k-points): from 14 s (bands at 31 k-points) to 53 s (bands at 269 k-points) on 16 vCPUs (AMD EPYC), summing to 1.9 min.", "BoltzTraP2, band interpolation and Boltzmann transport (8 atoms, 16 bands, 611 irreducible k-points): 41 s on 4 vCPUs (AMD EPYC).", "BoltzTraP2, band interpolation and search for valleys (8 atoms, 16 bands, 611 irreducible k-points): 35 s on 4 vCPUs (AMD EPYC).", "Together these used 35 vCPU-minutes."]}}